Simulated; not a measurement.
{"property": "core-level binding energies and their shifts (XPS)", "surface": "bare Cu(100)", "species": "What this step leaves on the surface.", "step": "Dissociative adsorption, on bare Cu(100): SiH₂Cl₂ dissociates at its bond to Cl", "equation": "SiH₂Cl₂ → SiH₂Cl* + Cl*", "notation": "A star marks what is bound to the surface.", "molecules": ["SiH₂Cl₂, dichlorosilane (DCS)"], "structure_from": "r²SCAN+rVV10 in our DFT code relaxed it, after a search with a learned potential. In that functional the step's energy is -1.90 eV, where a negative one is downhill. That doesn't show that the step occurs, and the product may have lower forms.", "series": ["Core levels after a step on several surfaces: SiH₂Cl₂ dissociates at its bond to Cl, changing the surface"], "slab": "The slab was cut from the bulk crystal, with 4 atomic layers. The lowest 2 are held at the bulk's places. Here its cell has 64 Cu, Si, 2 H and 2 Cl in all, on 1.01 nm², which makes 0.99 of the added species per nm².", "definition": "A binding energy is the energy that takes one electron out of that atom's core shell, with the other electrons relaxed and the nuclei held, as in the main line of an X-ray photoelectron spectrum (XPS). It counts from the Fermi level. For a shift from a gas, the clean face's work function is added. A shift is this line less the other, so that a positive one is a higher binding energy. Its initial-state part is the change in the depth of the shell's Kohn–Sham level without a hole, and its final-state part is the rest, which is negative where the hole is better screened. Satellites, multiplets and vibrations are left out.", "method": "Plane-wave PAW DFT in VASP 6.6.1, in r²SCAN, RPBE and PBEsol, all on that one structure, with a cutoff of 450 eV, real-space projectors, Gaussian smearing of 0.15 eV, a shifted 4×4 mesh, and the Coulomb kernel cut off across the vacuum. The PAW files are Cu, Si_GW, H and Cl_GW. Each energy is the difference of two self-consistent total energies, with and without the hole (ΔSCF). The hole is spherical and has no spin, and the rest of the core is frozen. The runs have no spin. The electron goes to the Fermi level. Our own classical correction, for a charge and its mirror image with the calculated dipole, takes out the repulsion of the hole's periodic images. Charges are Bader's, from critic2, and count the hole's own. They're only a rough guide to a shift, since a hole makes its atom's basin swell, and the border between two atoms of one element moves easily. So a species' gain of Bader electrons overstates what the hole draws from the slab, most of all where its atom is bonded to the surface. A bond here is a distance within about 0.4 Å of the sum of two covalent radii. For H that is 0.3 Å, so a line's fragment may be named without an H that bridges to the surface.", "scale": "The calculation gives only differences, so each functional is made to match one measured line of each element, which no shift depends on: Si 2p3/2 at 107.1 eV in SiH4 gas (our estimate from the 107.3 eV that Ozaki et al., 2016 give for Si 2p, which we take for the doublet's centre); Cl 2p3/2 at 207.39 eV in HCl gas (as given by Beach, 1985); Cu 2p3/2 at 932.7 eV from the Fermi level in copper (as given by the X-Ray Data Booklet).", "known_errors": "Our lab check was on faces of metals, clean and with atoms or small molecules. r²SCAN missed 19 measured shifts of the substrate's own top atoms by 0.07 eV on average, or 20% of their mean size (RPBE by 0.06 eV and PBEsol by 0.06 eV), and by 0.1 at most, and had the right sign in 15 of the 15 of 0.2 eV or more. It missed 34 binding energies by 0.20 eV on average, or 0.05% (RPBE by 0.26 eV and PBEsol by 0.27 eV), and by 0.7 at most. In a change of those from one species or surface to another it missed by 0.29 eV, or 23% of the changes' mean size. That met our own marks. It had no case like this one, with such a species on this sort of substrate, so these values' errors may be larger. On the molecules by which we chose the PAW files, r²SCAN's shifts differed on average from those of all-electron PySCF, whose whole core relaxes, by 0.18 eV for Si (7%; 6 molecules; 0.11 eV in the final-state part alone), 0.09 eV for Cl (3%; 7 molecules; 0.03 eV in the final-state part alone) and 0.09 eV for Cu (16%; 3 molecules; 0.10 eV in the final-state part alone). In tests on Al, Cu or Ru, a line moved by 0.02 eV on average and 0.07 at most with the holes twice as far apart, at the same coverage (6 holes, in PBEsol); by 0.01 eV on average and 0.02 at most with a finer k-mesh (6 holes, in PBEsol); by 0.04 eV on average and 0.14 at most with a cutoff of 600 eV and exact projectors (6 holes, in r²SCAN). At the top of a tall species the holes' distance moved one by 0.11 eV. No thicker slab of a metal was tested. No shift of a surface species from a free molecule was checked against measurements, and such a one also has the error of the face's vacuum level. The lines are for this coverage, and include the field of the species in the other cells. In three PBEsol tests outside metals, a quarter of the coverage moved a line by 0.14 to 0.37 eV, or 14 to 27% of the species' change to the vacuum level. A line also depends on its structure: bonds 0.02 Å shorter moved one molecule's Hf 4f by 0.22 eV.", "substrate": {"about": "Its own lines are of a hole in a supercell of 64 atoms of the bulk crystal, at the slab's calculated lattice. The scales' crystals have lattices of their own, so even a pure metal's line can differ a little from the one that sets its scale.", "binding_energy_eV": {"Cu 2p3/2": {"r²SCAN": 932.8, "RPBE": 932.81, "PBEsol": 932.81}}, "clean_face's_work_function_eV": {"r²SCAN": 4.59, "RPBE": 4.37, "PBEsol": 4.68}, "work_function_with_the_species_in_r²SCAN_eV": 4.89}, "lines": [{"line": "Si 2p3/2", "atom": "Si1", "which_is": "Si in ClH2Si, bonded to 2 H and Cl, and to 4 Cu of the surface", "atoms_like_it_with_itself": 1, "bond_lengths_ang": {"H": [1.62, 1.62], "Cl": [2.07], "surface Cu": [2.37, 2.37, 2.4, 2.41]}, "height_over_the_clean_face's_outermost_heavy_atom_ang": 1.6, "binding_energy_eV": {"r²SCAN": 100.52, "RPBE": 100.51, "PBEsol": 100.54}, "shifts": [{"from": "free SiH2Cl2's Si bonded to 2 H and 2 Cl", "eV": {"r²SCAN": -3.74, "RPBE": -3.8, "PBEsol": -3.52}, "initial-state_part_in_r²SCAN_eV": -0.29, "final-state_part_in_r²SCAN_eV": -3.45}], "in_r²SCAN": {"bader_charge_without_and_with_the_hole_e": [1.7, 0.74], "species'_gain_of_bader_electrons_with_the_hole": 1.08, "correction_for_the_hole's_images_already_included_eV": 0.0}}, {"line": "Cl 2p3/2", "atom": "Cl2", "which_is": "Cl, bonded to 4 Cu of the surface", "atoms_like_it_with_itself": 1, "bond_lengths_ang": {"surface Cu": [2.42, 2.42, 2.47, 2.48]}, "height_over_the_clean_face's_outermost_heavy_atom_ang": 1.7, "binding_energy_eV": {"r²SCAN": 198.71, "RPBE": 198.75, "PBEsol": 198.76}, "shifts": [{"from": "free SiH2Cl2's Cl bonded to Si", "eV": {"r²SCAN": -3.16, "RPBE": -3.26, "PBEsol": -3.02}, "initial-state_part_in_r²SCAN_eV": 0.27, "final-state_part_in_r²SCAN_eV": -3.43}], "in_r²SCAN": {"bader_charge_without_and_with_the_hole_e": [-0.56, -0.05], "species'_gain_of_bader_electrons_with_the_hole": 0.54, "correction_for_the_hole's_images_already_included_eV": -0.01}}, {"line": "Cl 2p3/2", "atom": "Cl3", "which_is": "Cl in ClH2Si, bonded to Si", "atoms_like_it_with_itself": 1, "bond_lengths_ang": {"Si": [2.07]}, "height_over_the_clean_face's_outermost_heavy_atom_ang": 3.5, "binding_energy_eV": {"r²SCAN": 199.02, "RPBE": 199.03, "PBEsol": 198.98}, "shifts": [{"from": "free SiH2Cl2's Cl bonded to Si", "eV": {"r²SCAN": -2.85, "RPBE": -2.98, "PBEsol": -2.79}, "initial-state_part_in_r²SCAN_eV": -0.27, "final-state_part_in_r²SCAN_eV": -2.58}], "in_r²SCAN": {"bader_charge_without_and_with_the_hole_e": [-0.74, -0.07], "species'_gain_of_bader_electrons_with_the_hole": 0.7, "correction_for_the_hole's_images_already_included_eV": -0.09}}, {"line": "Cu 2p3/2", "atom": "Cu4", "which_is": "surface Cu bonded to H and 8 Cu, and to Si of the species", "atoms_like_it_with_itself": 2, "bond_lengths_ang": {"H": [1.67], "Cu": "2.45 to 2.75", "species Si": [2.37]}, "height_over_the_clean_face's_outermost_heavy_atom_ang": 0.1, "binding_energy_eV": {"r²SCAN": 933.04, "RPBE": 933.04, "PBEsol": 933.05}, "shifts": [{"from": "the substrate's own line", "eV": {"r²SCAN": 0.24, "RPBE": 0.23, "PBEsol": 0.24}, "initial-state_part_in_r²SCAN_eV": 0.17, "final-state_part_in_r²SCAN_eV": 0.07}], "in_r²SCAN": {"bader_charge_without_and_with_the_hole_e": [0.06, 0.55], "correction_for_the_hole's_images_already_included_eV": 0.0}}, {"line": "Cu 2p3/2", "atom": "Cu5", "which_is": "surface Cu bonded to 8 Cu, and to Cl of the species", "atoms_like_it_with_itself": 4, "bond_lengths_ang": {"Cu": "2.46 to 2.57", "species Cl": [2.47]}, "height_over_the_clean_face's_outermost_heavy_atom_ang": 0.0, "binding_energy_eV": {"r²SCAN": 932.52, "RPBE": 932.52, "PBEsol": 932.51}, "shifts": [{"from": "the substrate's own line", "eV": {"r²SCAN": -0.28, "RPBE": -0.29, "PBEsol": -0.3}, "initial-state_part_in_r²SCAN_eV": -0.59, "final-state_part_in_r²SCAN_eV": 0.31}], "in_r²SCAN": {"bader_charge_without_and_with_the_hole_e": [0.13, 0.61], "correction_for_the_hole's_images_already_included_eV": 0.0}}, {"line": "Cu 2p3/2", "atom": "Cu6", "which_is": "surface Cu bonded to 8 Cu, and to Si of the species", "atoms_like_it_with_itself": 2, "bond_lengths_ang": {"Cu": "2.46 to 2.54", "species Si": [2.41]}, "height_over_the_clean_face's_outermost_heavy_atom_ang": 0.0, "binding_energy_eV": {"r²SCAN": 932.85, "RPBE": 932.85, "PBEsol": 932.84}, "shifts": [{"from": "the substrate's own line", "eV": {"r²SCAN": 0.04, "RPBE": 0.04, "PBEsol": 0.03}, "initial-state_part_in_r²SCAN_eV": -0.07, "final-state_part_in_r²SCAN_eV": 0.11}], "in_r²SCAN": {"bader_charge_without_and_with_the_hole_e": [-0.04, 0.45], "correction_for_the_hole's_images_already_included_eV": 0.0}}], "agreement_of_the_functionals": {"shifts_whose_sign_they_agree_on": 5, "shifts_whose_sign_they_disagree_on": 0, "other_shifts_within_0.1_eV_of_zero_in_one_or_more": 1, "their_mean_span": "0.13 eV, or 7% of the shifts' mean size"}, "clean_face's_top_atoms'_binding_energies_in_r²SCAN_eV": ["Cu bonded to 8 Cu, 0.0 Å deep: 932.43", "Cu bonded to 12 Cu, 1.7 Å deep: 932.76"], "structure": {"about": "In Å, with z along the outward normal. The atoms with lines are numbered, and the rest of the species and the slab's nearest atoms follow.", "cell_ang": [[10.07, 0.0, 0.0], [0.0, 10.07, 0.0], [0.0, 0.0, 19.0]], "atoms": ["Si1 0.00 0.00 0.00", "Cl2 4.93 0.00 0.08", "Cl3 -0.75 -0.01 1.93", "Cu4 1.21 1.38 -1.51", "Cu5 6.26 -1.28 -1.56", "Cu6 -1.33 1.23 -1.58", "H 1.12 1.16 0.14", "H 1.12 -1.15 0.14", "Cu 1.21 -1.37 -1.51", "Cu -1.33 -1.23 -1.59", "Cu 3.71 -1.30 -1.56", "Cu 3.71 1.30 -1.56", "Cu 1.20 3.82 -1.63", "Cu 7.49 -2.49 -3.32", "Cu 2.46 2.50 -3.33", "Cu 6.26 1.29 -1.56", "Cu -2.58 2.50 -3.32", "Cu -2.60 0.00 -3.36", "Cu -0.06 2.51 -3.35", "Cu -0.02 0.00 -3.34", "Cu 6.23 -3.79 -1.62", "Cu 4.98 -2.50 -3.34", "Cu -1.32 3.77 -1.62", "Cu 2.45 0.00 -3.29", "Cu 4.97 0.00 -3.37", "Cu 1.20 6.26 -1.63", "Cu 3.71 3.80 -1.63", "Cu 8.75 -3.76 -1.62", "Cu -1.32 1.26 -5.14", "Cu -3.84 -1.26 -5.14", "Cu 3.71 6.28 -1.63", "Cu -3.84 3.79 -1.62"]}, "run_times": ["the ground state of a slab in VASP, in PBEsol and then RPBE and then r²SCAN (69 atoms): 1,387 s on 16 vCPUs (AMD EPYC).", "a core hole of a slab in VASP, in PBEsol and then RPBE and then r²SCAN, 6 runs (69 atoms): 1,420 to 2,013 s each on 16 vCPUs (AMD EPYC, Intel Xeon)."]}